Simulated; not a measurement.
{"formula": "CaCl2·2H2O", "space_group": "Pbcn", "property": "orbital make-up of the electronic states", "method": {"name": "r²SCAN+rVV10, with Löwdin's projections of the states", "program": "our DFT code", "known_error": "In our tests on 61 crystals, our DFT code and VASP agreed within 0.05 eV on a centre and 1 point on a share nine times in ten, but another choice of orbitals often changes a share by 10 to 60% of itself, and typically moves a centre by 0.1 eV, or by 0.3 for an early metal's d and 0.7 for a metal's p."}, "notes": ["Our DFT code projects the states on free atoms' orbitals, made orthogonal by Löwdin's method, and our own script averages over energy, so counts and shares are approximate.", "A shell's centre is the mean energy of the middle 80% of its filled states, over all its element's atoms, and its marks are the means around their 10% and 90% points. Its count includes its share of the bonds, so a formally empty shell has one too.", "What a shell has below the lowest energy that is counted, as in the 2s bands of N, O and F, is left out, so its count can be short.", "Energies are from the valence-band top, and states are counted down to −12 eV. A shell may have gaps between its marks, so its centre is a mean and needn't be a level. Weight in a distant band can pull a mark far out, and the centre too.", "The shares of the highest filled and the lowest empty state are means over any states that are degenerate with them. Those within 0.3 eV can differ, since a flatter band nearby can outweigh that state.", "The empty d shell of Ca is projected on for the shares, and not for the counts.", "The d shell of Ca is wide enough to take in part of the neighbours' states, so its weight in the filled states can be too high.", "The remaining notes are on the crystal's structure and ground state.", "A real form can lie above another if it is made at high pressure or temperature. DFT can also misrank two forms, as r²SCAN puts rutile above anatase, and hcp Co above bcc.", "The gap in r²SCAN+rVV10 is typically 20 to 30% too narrow, by our tests."], "caution": "Some of these results are doubtful; see the notes after them.", "structure": {"cell": {"a": 5.85, "b": 7.326, "c": 11.83}, "sites": [["Ca", "4c", 0, 0.2389, 0.25], ["O", "8d", 0.2258, 0.2809, 0.611], ["H", "8d", 0.0795, 0.2172, 0.6123], ["H", "8d", 0.2695, 0.1508, 0.0405], ["Cl", "8d", 0.218, 0.0337, 0.8693]], "relaxed_in": "r²SCAN+rVV10", "starting_structure": "a measured one from the Crystallography Open Database"}, "values": {"filled_shells": {"O 2p": {"electrons_per_atom": 5.1, "centre_eV": -3.43, "lower_mark_eV": -6.9, "upper_mark_eV": -0.7}, "H 1s": {"electrons_per_atom": 0.4, "centre_eV": -6.36, "lower_mark_eV": -6.9, "upper_mark_eV": -3.2}, "Cl 3p": {"electrons_per_atom": 5.7, "centre_eV": -0.82, "lower_mark_eV": -1.6, "upper_mark_eV": -0.2}}, "shares_within_0.3_eV_of_the_valence_band_top_percent": {"Cl 3p": 89, "O 2p": 9, "Ca 3d": 1, "the rest": 1}, "shares_within_0.3_eV_of_the_conduction_band_bottom_percent": {"H 1s": 23, "Ca 3d": 5, "Cl 3p": 1, "O 2p": 1, "the rest": 68}, "shares_of_the_highest_filled_state_percent": {"Cl 3p": 92, "O 2p": 7, "Ca 3d": 1}, "shares_of_the_lowest_empty_state_percent": {"H 1s": 23, "Ca 3d": 4, "O 2p": 1, "the rest": 72}}, "ground_state": {"method": "r²SCAN+rVV10", "program": "our DFT code", "energy_above_hull_meV_per_atom": 18, "magnetic_order": "none"}, "notes_on_the_results": {"notes": ["The rest of the states lies in shells that aren't named, such as most elements' outer s, or in no orbital, as between the atoms. At the conduction-band bottom it is so large that the named shells are a poor description. Most metals' empty p shells aren't projected on, so their neighbours' counts and shares take in part of that weight.", "The remaining notes are on the crystal's structure and ground state.", "The crystal lies 18 meV per atom above another structure of this formula, one built by analogy with a form of SrO₂H₄Cl₂, in space group C2/c."]}, "run_times": {"this_property": ["Our DFT code, r²SCAN+rVV10 single point with density of states, 2 runs (36 atoms, 60 k-points, 400-point k-mesh for the density of states): 44 to 47 s each on 16 vCPUs (AMD EPYC).", "Of these, the runs added for the analysis of the shells (methods run: r²SCAN+rVV10) used 12 vCPU-minutes.", "Of these, the runs added for the analysis of the band edges (methods run: r²SCAN+rVV10) used 13 vCPU-minutes.", "A calculation may also rest on runs that weren't added for it."]}}